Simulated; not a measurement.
{"formula": "CuSeO3", "space_group": "Pbca", "property": "band gap and magnetic moments under pressure", "method": {"name": "r²SCAN, from cells of slightly less and more volume with the shape and atoms relaxed, at 0 K", "program": "dft", "known_error": "In our tests of r²SCAN on nine mostly stiff crystals without moments, the gap's dE/d ln V was on average 1.0 eV from the measured one and its dE/dP 7 meV per GPa, though a soft crystal's error per GPa can be many times that, and those tests say nothing of a magnet's slopes."}, "notes": ["The remaining notes are on the crystal's structure and ground state.", "r²SCAN can choose the wrong magnetic order, or give one to a crystal that really has none."], "caution": "Some of these results are doubtful; see the notes after them.", "values": {"gap_slope_with_pressure_meV_per_GPa": -7.9, "gap_slope_with_log_volume_eV": 0.41, "least_direct_gap_slope_with_log_volume_eV": 0.45, "log_moment_slope_with_log_volume": -0.07, "hydrostatic_bulk_modulus_GPa": 52.0}, "structure": {"cell": {"a": 5.963, "b": 12.244, "c": 7.039}, "sites": [["Cu", "8c", 0.1518, 0.0927, 0.0751], ["Se", "8c", 0.1095, 0.1451, 0.5522], ["O", "8c", 0.0273, 0.5914, 0.1438], ["O", "8c", 0.1445, 0.5686, 0.5425], ["O", "8c", 0.2038, 0.2358, 0.9606]], "relaxed_in": "r²SCAN", "starting_structure": "a calculated one from the Materials Project"}, "ground_state": {"method": "r²SCAN", "program": "dft", "energy_above_hull_meV_per_atom": 0, "band_gap_eV": 1.26, "magnetic_order": "antiferromagnetic"}, "notes_on_the_results": {"notes": ["With 2% less and more volume (steps of 0.02 in ln V), and the shape and atoms relaxed, in the same magnetic order, the pressure changes by +1.12 and −0.96 GPa, which is a bulk modulus of 52.0 GPa. Each 1% of volume changes a by 0.13%, b by 0.14% and c by 0.73%.", "The r²SCAN gap changes by −7 meV when squeezed and by +10 meV when stretched, so dE/d ln V is 0.41 eV and dE/dP is −7.9 meV per GPa.", "The least direct gap changes by −8 meV when squeezed and by +10 meV when stretched, so its dE/d ln V is 0.45 eV and its dE/dP is −8.7 meV per GPa.", "The integral of the spin density's size, which is 0.20 μB per atom, changes by +0.14% when squeezed and by −0.14% when stretched, so d ln m/d ln V is −0.07.", "A slope of under 1 eV in the volume is within the method's error, so even its sign is unsure.", "The remaining notes are on the crystal's structure and ground state.", "Without a U, the gap in r²SCAN of a compound with moments on an open d shell can be several times too narrow."]}, "run_times": {"this_property": ["r²SCAN relaxation in a fixed cell, 6 runs (40 atoms, 80 k-points, spin-polarised): from 2.0 min (3 steps) to 4.9 min (6 steps) on 16 vCPUs, summing to 18 min.", "r²SCAN single point with band energies, 3 runs (40 atoms, 80 k-points, spin-polarised): from 36 s (bands at 27 k-points) to 2.0 min (bands at 30 k-points) on 16 vCPUs, summing to 4.4 min.", "Together these used 6.0 vCPU-hours."]}}